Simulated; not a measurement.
{"formula": "HgCdCl2", "space_group": "R-3m", "property": "effective masses", "method": {"name": "r²SCAN+rVV10 without spin–orbit coupling or phonons, as the bare bands' conductivity masses, averaged over each edge's carriers at 300 K", "program": "The DFT code and BoltzTraP2 26.3.1", "known_error": "In our tests against HSE06 with spin–orbit coupling, r²SCAN's mean masses were 8% off for the electrons of 12 semiconductors and 13% off for the holes of nine, which were mostly too light."}, "notes": ["A carrier's mass is the harmonic mean over directions.", "The distance to the next band is the least at one k-point, among the states within 0.1 eV of the edge.", "Coordinates of k are in the reciprocal axes of the conventional cell.", "The remaining notes are on the crystal's structure and ground state.", "The gap of a halide in r²SCAN+rVV10 is typically 25 to 35% too narrow, by our tests."], "structure": {"cell": {"a": 3.772, "c": 26.959}, "sites": [["Hg", "3a", 0, 0, 0], ["Cd", "3b", 0, 0, 0.5], ["Cl", "6c", 0, 0, 0.2212]], "relaxed_in": "r²SCAN+rVV10", "starting_structure": "a calculated one from the Alexandria database"}, "values": {"electron_mass_mₑ": 0.35, "electron_masses_by_direction_mₑ": {"in the ab plane": 0.39, "along c": 0.29}, "electron_density_of_states_mass_mₑ": 0.35, "effective_density_of_conduction_states_at_300_K_per_cm3": 5.2e+18, "conduction_bottom_at": "zone-boundary point k = (0, 0, 1.5)", "distance_to_the_next_conduction_band_eV": 2.55, "hole_mass_mₑ": 0.93, "hole_masses_by_direction_mₑ": {"in the ab plane": 0.64, "along c": 13}, "hole_density_of_states_mass_mₑ": 3.4, "effective_density_of_valence_states_at_300_K_per_cm3": 1.6e+20, "valence_top_at": "near k = (0.33, 0.32, 0.18)", "distance_to_the_next_valence_band_eV": 2.93}, "ground_state": {"method": "r²SCAN+rVV10", "program": "dft", "energy_above_hull_meV_per_atom": 77, "magnetic_order": "none"}, "notes_on_the_results": {"notes": ["The remaining notes are on the crystal's structure and ground state.", "The crystal's relaxation began in space group C2/m with 4 atoms in the primitive cell, and ended within 0.03 Å of the higher symmetry of space group R-3m."]}, "run_times": {"this_property": ["r²SCAN+rVV10 single point with band energies, 6 runs (4 atoms, 100 k-points): from 6 s (bands at 1 k-point) to 17 s (bands at 254 k-points) on 4 vCPUs, summing to 75 s.", "BoltzTraP2, band interpolation and Boltzmann transport (4 atoms, 2 bands, 644 irreducible k-points): 7 s on 4 vCPUs (AMD EPYC).", "Together these used 5.5 vCPU-minutes."]}}